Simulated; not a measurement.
{"formula": "Ta6PtAl", "space_group": "Pm-3", "property": "relaxed structure and formation energy", "method": {"name": "r²SCAN", "program": "our DFT code", "known_error": "On alloys and other crystals with few anions or none in our tests, it missed measured formation enthalpies by 0.05 eV per atom and volumes by 1.5% on average. Its competing phases and elements may have used one too. Put on one zero, their energies agreed within 0.13 meV per atom in nine of ten, but about one magnetic run in fifty ended in another state."}, "notes": ["A learned potential took the relaxation's first steps, and DFT finished it. No distortion of lower symmetry was looked for, except any that an order of spins or orbitals brings, so the crystal may be unstable against one.", "The values with spin–orbit coupling rest on a further run, with no atom moved. All the others leave it out. In our tests on six compounds, our DFT code and VASP differed by 0.01 eV per atom on average in the coupling's effect on the formation energy.", "The hull is built from a list of measured and predicted phases of these elements, in the same method. Most of those were relaxed by a learned potential and then loosely by DFT, which in a few left the potential's cell as it was.", "In our tests the cohesive energies of 22 transition metals missed by 0.4 eV per atom on average, and a compound carries its elements' errors in proportion.", "The states at the Fermi level are averaged over about 0.1 eV.", "The formation energy is relative to bcc Ta, fcc Pt and fcc Al.", "Our list of phases has no other structure of this formula, so none was compared."], "structure": {"cell": {"a": 5.168}, "sites": [["Ta", "6f", 0.2491, 0, 0.5], ["Pt", "1a", 0, 0, 0], ["Al", "1b", 0.5, 0.5, 0.5]], "relaxed_in": "r²SCAN", "before_relaxation": {"source": "a calculated one, made by putting other elements into a structure from the Materials Project or the Crystallography Open Database and relaxing it with the learned potential PET-OMat", "space_group": "Pm-3", "cell": {"a": 5.192}, "sites": [["Ta", "6f", 0.2493, 0, 0.5], ["Pt", "1a", 0, 0, 0], ["Al", "1b", 0.5, 0.5, 0.5]]}}, "values": {"formation_energy_eV_per_atom": -0.329, "energy_above_hull_meV_per_atom": 35, "cohesive_energy_eV_per_atom": 7.45, "band_gap_eV": 0.0, "states_at_fermi_level_per_eV_per_atom": 1.06, "unenhanced_sommerfeld_coefficient_mJ_per_K2_per_mol_of_atoms": 2.5, "density_g_per_cm3": 15.73, "volume_Å3_per_atom": 17.26, "magnetic_order": "none", "formation_energy_with_spin_orbit_eV_per_atom": -0.346, "band_gap_with_spin_orbit_eV": 0.0, "states_at_fermi_level_with_spin_orbit_per_eV_per_atom": 0.91, "dimensions_of_bonding": 3, "is_polar": false, "nearest_neighbours_Å": {"Ta–Ta": 2.57, "Ta–Al": 2.89, "Ta–Pt": 2.89}, "neighbours": {"Ta": "10 Ta (1 at 2.57, 1 at 2.59 and 8 at 3.16 Å), 2 Pt at 2.89 Å and 2 Al at 2.89 Å", "Pt": "12 Ta at 2.89 Å [icosahedron]", "Al": "12 Ta at 2.89 Å [icosahedron]"}, "lowest_mixture_of_other_formulas": [{"formula": "Ta13Pt3", "space_group": "Pmmm", "share_of_atoms": 0.64, "formation_energy_eV_per_atom": -0.381, "structure_is_from": "our own calculations"}, {"formula": "Ta2Al", "space_group": "P4_2/mnm", "share_of_atoms": 0.33, "formation_energy_eV_per_atom": -0.302, "structure_is_from": "the Materials Project"}, {"formula": "Ta2PtAl3", "space_group": "P6_3/mmc", "share_of_atoms": 0.03, "formation_energy_eV_per_atom": -0.699, "structure_is_from": "OQMD"}], "energy_above_that_mixture_meV_per_atom": 35}, "notes_on_the_results": {"notes": ["No lower state came from starting with parallel or opposed spins."]}, "run_times": {"relaxation_and_ground_state": ["The learned potential PET-MAD, first guess at the structure, which DFT may not use (8 atoms): 10 s on 4 vCPUs (Intel Xeon).", "Our DFT code, r²SCAN single point, 12 runs (8 atoms): from 7 s (250 k-points, light settings) to 24 s (250 k-points, spin-polarised, light settings) on 4 vCPUs (AMD EPYC), summing to 2.5 min.", "Our DFT code, r²SCAN single point, 5 runs (16 atoms, spin-polarised, light settings): from 9 s (5×5×5 k-mesh) to 28 s (128 k-points) on 16 vCPUs (AMD EPYC), summing to 72 s.", "Our DFT code, r²SCAN relaxation (8 atoms, 250 k-points, 5 steps): 10 s on 4 vCPUs (AMD EPYC).", "Our DFT code, r²SCAN single point with band energies (8 atoms, 432 k-points, bands at 100 k-points): 15 s on 4 vCPUs (AMD EPYC).", "Our DFT code, r²SCAN single point with density of states (8 atoms, 128 k-points, 1,024-point k-mesh for the density of states): 9 s on 4 vCPUs (AMD EPYC).", "Our DFT code, r²SCAN+SOC single point with density of states (8 atoms, 128 k-points, 1,024-point k-mesh for the density of states): 10 s on 16 vCPUs (AMD EPYC).", "Together these used 35 vCPU-minutes."]}}